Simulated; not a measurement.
{"formula": "NiPt4", "space_group": "I4/m", "property": "surface energy and work function", "of": {"face": "(1 0 1)", "terminations": ["Ni, with Pt at 0.66 Å beneath it as cut", "Pt, with Pt at 0.64 Å and Pt at 1.32 Å beneath it as cut"]}, "method": {"name": "r²SCAN on a slab", "program": "dft", "known_error": "In our r²SCAN tests on four faces of Fe and Ni, work functions were 0.25 to 1.0 eV too low, and Fe's mean surface energy matched measurement; other magnets' are untested."}, "notes": ["The slab was started in the crystal's magnetic order, and no other was tried at the face.", "The surface stress is rough: in our test on one face of a metal, it went from 0.8 to 1.9 N/m with the mesh and the thickness.", "The moments are sizes, for each element's outermost atoms, however deep those lie. Each is within a sphere whose radius is about 0.4 of its atom's shortest bond, so a change in that bond at the face changes the value by that alone.", "The cut breaks 31.6 Pt–Pt (2.71 to 2.78 Å) and 27.1 Ni–Pt (2.72 to 2.74 Å) bonds per nm², for the two new faces together.", "The slab's two sides differ, so its energy and stress are their means, and any pair of numbers is in the order of the terminations.", "The slab is bare and stoichiometric. A learned potential (PET-OMat) chose its cut and starting positions, from which r²SCAN relaxed it, with its middle held. A reconstruction may have been missed, and no other thickness was tried.", "The values leave out spin–orbit coupling.", "The remaining notes are on the crystal's structure and ground state.", "r²SCAN can give a metal moments that are too large, or that the real one lacks, and can choose the wrong order."], "values": {"mean_surface_energy_J_per_m2": 1.95, "work_function_eV": [4.86, 5.48], "mean_tensile_surface_stress_averaged_over_directions_N_per_m": 1.6, "outer_atoms_move_out_from_slab_middle_A": [{"Ni": -0.29}, {"Pt": -0.27}], "moment_within_spheres_of_topmost_atoms_μB": [{"Ni": 1.18, "Pt": 0.36}, {"Ni": 1.13, "Pt": 0.2}], "their_moment_within_spheres_in_the_crystal_μB": [{"Ni": 1.05, "Pt": 0.39}, {"Ni": 1.05, "Pt": 0.39}]}, "structure": {"cell": {"a": 6.119, "c": 3.883}, "sites": [["Ni", "2a", 0, 0, 0], ["Pt", "8h", 0.2023, 0.3963, 0]], "relaxed_in": "r²SCAN", "starting_structure": "a calculated one from the Alexandria database", "slab": {"atoms": 20, "thickness_A": 13.1, "surface_cell": {"a": 4.74, "b": 4.74, "gamma": 80.4}}}, "ground_state": {"method": "r²SCAN", "program": "dft", "energy_above_hull_meV_per_atom": 33, "magnetic_order": "ferromagnetic"}, "notes_on_the_results": {"notes": ["Another cut of this face gives 1.94 J/m²."]}, "run_times": {"this_property": ["The learned potential PET-OMat, first guess at the structure, which DFT may not use (5 atoms): 11 s on 4 vCPUs (Intel Xeon).", "The learned potential PET-OMat, screening and relaxations of candidate slabs, 3 runs (at most 96 atoms): from 30 s (1 face) to 2.3 min (15 faces) on 16 vCPUs (AMD EPYC), summing to 3.3 min.", "r²SCAN relaxation in a fixed cell (25 atoms, 40 k-points, spin-polarised, cell with vacuum, 5 steps): 6 s on one H100 GPU.", "r²SCAN relaxation in a fixed cell (20 atoms, 64 k-points, spin-polarised, cell with vacuum, 5 steps): 2.6 min on 16 vCPUs (AMD EPYC).", "r²SCAN single point (25 atoms, 96 k-points, spin-polarised, cell with vacuum): 8 s on one H100 GPU.", "r²SCAN single point, 2 runs (5 atoms, spin-polarised): 3.2 min (2,784 k-points) and 4.0 min (2,880 k-points) on 4 vCPUs.", "r²SCAN single point (20 atoms, 144 k-points, spin-polarised, cell with vacuum): 3.9 min on 16 vCPUs (Intel Xeon 6975P-C).", "r²SCAN relaxation in a fixed cell, 3 runs (spin-polarised, cell with vacuum): from 76 s (15 atoms, 100 k-points, 5 steps) to 4.7 min (40 atoms, 32 k-points, 6 steps) on 16 vCPUs (Intel Xeon), summing to 11 min.", "r²SCAN single point, 6 runs (spin-polarised): from 90 s (15 atoms, 196 k-points, cell with vacuum) to 6.0 min (40 atoms, 72 k-points, cell with vacuum) on 16 vCPUs (Intel Xeon), summing to 20 min.", "Together these used 11 vCPU-hours and 14 s of an H100.", "These runs were for 5 cuts of its faces together."]}}